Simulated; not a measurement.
{"formula": "Ag2PdCl4", "space_group": "Cmce", "property": "Seebeck coefficient against doping and temperature", "of": {"carriers": "holes"}, "method": {"name": "Boltzmann equation at a constant relaxation time, on r²SCAN's bands with spin–orbit coupling", "program": "The DFT code and BoltzTraP2 26.3.1", "known_error": "In our only tests with gaps over 1 eV in r²SCAN, on three oxides and TiCoSb, whose gaps reach 2.2 eV, it fell short of all 14 measured coefficients, typically by a third. Our checks add no k-points between the lines that a note describes, so a value can occasionally be off by several times what they show, above all where many bands cross near an edge, as in a supercell."}, "notes": ["Each mass is that of one parabolic band with as many holes and the same conductivity or Seebeck coefficient. Those are of the holes alone, and count the undoped crystal's own among them.", "The values without an axis are for grains of all orientations side by side.", "While one sign of carrier conducts, the coefficient depends on how the relaxation time changes with energy, and not on its length. The second set of values has scattering in proportion to the density of states, which in doped crystals missed measurements by more, nearly always falling short, and sometimes had the wrong sign.", "Doping only moves the Fermi level in the static crystal's bands, which is crude at 10²¹ per cm³. Phonon drag and polarons are left out, and whether the crystal can be so doped or so heated isn't calculated.", "The remaining notes are on the crystal's structure and ground state.", "r²SCAN puts Cu's and Ag's filled d levels too high, so such a compound's gap is typically 1 to 2 eV too narrow, and can close."], "caution": "Some of these results are doubtful; see the notes after them.", "structure": {"cell": {"a": 10.109, "b": 8.076, "c": 8.1}, "sites": [["Ag", "8e", 0.25, 0.2247, 0.25], ["Pd", "4a", 0, 0, 0], ["Cl", "8d", 0.2295, 0, 0], ["Cl", "8f", 0, 0.1957, 0.7907]], "relaxed_in": "r²SCAN", "starting_structure": "a measured one from the Crystallography Open Database"}, "values": {"net_doping_per_cm3": [1e+18, 1e+19, 1e+20, 1e+21], "seebeck_coefficient_microvolt_per_K": {"300 K": [576, 381, 206, 92], "600 K": [707, 509, 316, 145], "900 K": [669, 559, 364, 174]}, "seebeck_coefficient_with_scattering_by_density_of_states_microvolt_per_K": {"300 K": [474, 279, 114, 38], "600 K": [601, 404, 216, 81], "900 K": [627, 477, 284, 117]}, "seebeck_coefficient_by_axis_microvolt_per_K": {"a": {"300 K": [583, 387, 210, 90], "600 K": [701, 503, 309, 131], "900 K": [666, 544, 347, 153]}, "b": {"300 K": [570, 375, 201, 87], "600 K": [705, 507, 315, 151], "900 K": [672, 566, 371, 186]}, "c": {"300 K": [572, 377, 206, 98], "600 K": [715, 518, 326, 158], "900 K": [671, 572, 378, 189]}}, "conductivity_over_relaxation_time_1e18_per_ohm_m_s": {"300 K": [0.023, 0.23, 2.3, 20], "600 K": [0.02, 0.2, 2.0, 18], "900 K": [0.025, 0.18, 1.7, 16]}, "conductivity_over_relaxation_time_by_axis_1e18_per_ohm_m_s": {"a": {"300 K": [0.029, 0.29, 2.9, 26], "600 K": [0.025, 0.25, 2.5, 22], "900 K": [0.03, 0.21, 2.1, 18]}, "b": {"300 K": [0.02, 0.19, 1.9, 15], "600 K": [0.016, 0.16, 1.6, 14], "900 K": [0.021, 0.14, 1.4, 13]}, "c": {"300 K": [0.022, 0.22, 2.1, 19], "600 K": [0.019, 0.19, 1.9, 18], "900 K": [0.026, 0.18, 1.7, 17]}}, "undoped_seebeck_coefficient_microvolt_per_K": {"600 K": 745, "900 K": 584}, "undoped_seebeck_coefficient_with_scattering_by_density_of_states_microvolt_per_K": {"600 K": 905, "900 K": 633}, "undoped_seebeck_coefficient_by_axis_microvolt_per_K": {"a": {"600 K": 801, "900 K": 606}, "b": {"600 K": 720, "900 K": 580}, "c": {"600 K": 696, "900 K": 563}}, "undoped_conductivity_over_relaxation_time_1e18_per_ohm_m_s": {"600 K": 0.00022, "900 K": 0.015}, "undoped_conductivity_over_relaxation_time_by_axis_1e18_per_ohm_m_s": {"a": {"600 K": 0.00026, "900 K": 0.017}, "b": {"600 K": 0.00018, "900 K": 0.012}, "c": {"600 K": 0.00021, "900 K": 0.015}}, "undoped_carriers_of_each_sign_per_cm3": {"600 K": 8900000000000000.0, "900 K": 7.3e+17}, "fermi_level_below_the_valence_band_top_eV": {"300 K": [-0.1, -0.04, 0.04, 0.15], "600 K": [-0.27, -0.15, -0.03, 0.13], "900 K": [-0.45, -0.3, -0.12, 0.09]}, "conductivity_mass_in_electron_masses": {"300 K": [1.2, 1.2, 1.2, 1.4], "600 K": [1.4, 1.4, 1.4, 1.5], "900 K": [1.6, 1.6, 1.6, 1.8]}, "seebeck_mass_in_electron_masses": {"300 K": [1.9, 1.9, 2.2, 3.3], "600 K": [2.6, 2.6, 2.7, 2.9], "900 K": [2.6, 2.6, 2.6, 2.6]}, "highest_power_factor_over_relaxation_time_1e10_W_per_m_K2_s": {"300 K": 17, "600 K": 39, "900 K": 48}, "doping_at_that_power_factor_per_cm3": {"300 K": 1e+21, "600 K": 9e+20, "900 K": 1e+21}, "seebeck_coefficient_at_that_power_factor_microvolt_per_K": {"300 K": 93, "600 K": 151, "900 K": 178}, "with_a_coefficient_of_at_least_100_microvolt_per_K": {"highest_power_factor_over_relaxation_time_1e10_W_per_m_K2_s": {"300 K": 17}, "doping_at_that_power_factor_per_cm3": {"300 K": 8e+20}, "seebeck_coefficient_at_that_power_factor_microvolt_per_K": {"300 K": 100}}, "gap_of_these_bands_eV": 1.12}, "ground_state": {"method": "r²SCAN", "program": "dft", "energy_above_hull_meV_per_atom": 2, "magnetic_order": "none"}, "notes_on_the_results": {"notes": ["The undoped crystal's own electrons and holes change the coefficient by 10 μV/K or more up to 10¹⁸ per cm³ at 900 K, and the second set's often at heavier doping and lower temperature too. Those values hang on the gap, and on giving electrons and holes the same relaxation time. r²SCAN usually makes a gap too narrow. HSE06 gives these bands a gap of 2.32 eV.", "The bands have a gap of 1.12 eV, against a gap of 1.14 eV without spin–orbit coupling.", "Within 0.3 eV of their top, the valence bands have maxima at Γ (one valley), at the zone-boundary point k = (1, 0, 0) (one valley, 0.03 eV lower), at Γ (one valley, 0.21 eV lower) and at the zone-boundary point k = (1, 0, 0) (one valley, 0.22 eV lower). Here k is in the reciprocal axes of the conventional cell. Valleys with a barrier of under 15 meV between them count as one. Where two bands cross, the interpolation can make the crossing look like a valley.", "The sums count the calculated bands' states within 1.2 eV of the band edges, with BoltzTraP2's limit on the Fermi function's argument (fd._FD_XMAX) set to 60. For the second set, our script finds the mean squared velocity at each energy in bins of 0.005 meV, on up to eight randomly shifted k-meshes.", "BoltzTraP2 interpolated the bands from 349 k-points that symmetry leaves distinct, and misses further points near the edges by about 1 meV. The crystal's lattice planes lie up to 8.1 Å apart, so each k-point near a band edge was put on a line of 16 across the zone, at right angles to those planes. As a check, the sums were repeated with lines of half as many, and with a Fourier series that is smoother from one line to the next, each time with other random shifts. That changes the given tables of Seebeck coefficients and conductivities by 2% or less, with a coefficient's size taken as at least 86 μV/K and at most 500.", "The undoped values hang on the gap, and the coefficient above all on the assumption that electrons and holes have the same relaxation time. At 600 K they hold only for a perfect crystal, since a real one's defects can outnumber so few carriers. At 300 K so few carriers cross the gap that they aren't given.", "The highest power factor is sought among the dopings of 10¹⁷ to 10²¹ per cm³ that give the coefficient the carriers' own sign, and leave the Fermi level within 0.5 eV of the gap. At 300 K its coefficient is under 100 μV/K in size, so the carriers' own conduction of heat would leave a poor thermoelectric."]}, "run_times": {"this_property": ["r²SCAN+SOC single point with band energies, 3 runs (14 atoms, 32 k-points): from 19 s (bands at 7 k-points) to 2.1 min (bands at 128 k-points) on 16 vCPUs, summing to 2.9 min.", "r²SCAN+SOC single point with band energies (14 atoms, 32 k-points, bands at 224 k-points): 67 s on 16 vCPUs (Intel Xeon).", "BoltzTraP2, band interpolation and Boltzmann transport, 3 runs (14 atoms, 15 bands): from 10 s (199 irreducible k-points) to 16 s (349 irreducible k-points) on 4 vCPUs (Intel Xeon), summing to 42 s.", "BoltzTraP2, band interpolation and search for valleys (14 atoms, 15 bands, 131 irreducible k-points): 2 s on 4 vCPUs (AMD EPYC).", "Together these used 67 vCPU-minutes."]}}